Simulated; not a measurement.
{"formula": "C24H18CuN8O2", "space_group": "P-1", "property": "magnetic ground state among collinear orders", "method": {"name": "r²SCAN+rVV10", "program": "dft", "known_error": "On insulators without a U in our tests, it told rightly whether a magnet has a net moment or is an antiferromagnet in 124 of 135, missed measured ordered moments by 0.4 μB on average, and gave an order to 9 of 22 that really have none. Its competing phases and elements may have used any of our builds. Put on one zero, their energies agreed within 0.13 meV per atom in nine of ten, but about one magnetic run in fifty ended in another state."}, "notes": ["The moments are spins alone, and a site's is that within a sphere whose radius is about 0.4 of its atom's shortest bond.", "A label such as N1 counts that element's sites, in the structure's order.", "r²SCAN makes azides too stable beside N₂. So an azide can seem stable though the real one would release energy by giving off N₂.", "Without a U, the gap in r²SCAN+rVV10 of a compound with moments on an open d shell can be several times too narrow."], "caution": "Some of these results are doubtful; see the notes after them.", "values": {"magnetic_order": "antiferromagnetic", "kind_of_order_is_decided_in_this_method": true, "net_moment_μB_per_formula_unit": 0.0, "site_moments_μB": {"Cu": [0.57, -0.57], "N1": [0.05, -0.05], "N2": [0.04, -0.04]}, "list_of_orders": [{"order": "the ground state's order (spins opposed in all of the Cu–Cu pairs at 3.61 Å, all at 8.70 Å and all at 16.39 Å)", "energy_meV_per_magnetic_atom": -1.4}, {"order": "spins opposed in all of the Cu–Cu pairs at 3.61 Å, all at 8.70 Å and none at 16.39 Å", "energy_meV_per_magnetic_atom": -1.4}, {"order": "spins opposed in all of the Cu–Cu pairs at 3.61 Å, none at 8.70 Å and none at 16.39 Å", "energy_meV_per_magnetic_atom": -1.4}, {"order": "spins opposed in all of the Cu–Cu pairs at 3.61 Å, none at 8.70 Å and all at 16.39 Å", "energy_meV_per_magnetic_atom": -1.4}, {"order": "parallel spins", "energy_meV_per_magnetic_atom": 0}]}, "structure": {"cell": {"a": 3.606, "b": 8.702, "c": 16.386, "alpha": 94.18, "beta": 96.21, "gamma": 100.92}, "sites": [["Cu", "1a", 0, 0, 0], ["C", "2i", 0.0444, 0.2838, 0.1095], ["C", "2i", 0.0831, 0.3769, 0.1834], ["C", "2i", 0.196, 0.3175, 0.2565], ["C", "2i", 0.2045, 0.4026, 0.3399], ["C", "2i", 0.2268, 0.0803, 0.176], ["C", "2i", 0.2703, 0.1657, 0.252], ["C", "2i", 0.2969, 0.11, 0.6067], ["C", "2i", 0.2876, 0.1841, 0.6843], ["C", "2i", 0.3834, 0.5708, 0.3568], ["C", "2i", 0.3761, 0.6461, 0.435], ["C", "2i", 0.463, 0.196, 0.5469], ["C", "2i", 0.4407, 0.3429, 0.7023], ["O", "2i", 0.0522, 0.3272, 0.3919], ["N", "2i", 0.1123, 0.1378, 0.1058], ["N", "2i", 0.3096, 0.3719, 0.9056], ["N", "2i", 0.3664, 0.2554, 0.9291], ["N", "2i", 0.4312, 0.1352, 0.9533], ["H", "2i", 0.0147, 0.4922, 0.1815], ["H", "2i", 0.0464, 0.6727, 0.9481], ["H", "2i", 0.1547, 0.1189, 0.7309], ["H", "2i", 0.1709, -0.0141, 0.5927], ["H", "2i", 0.2418, 0.5804, 0.4812], ["H", "2i", 0.284, 0.9624, 0.1693], ["H", "2i", 0.3618, 0.1156, 0.3075], ["H", "2i", 0.4211, 0.3977, 0.7627], ["H", "2i", 0.4677, 0.1404, 0.4858]], "relaxed_in": "r²SCAN+rVV10", "starting_structure": "a measured one from the Crystallography Open Database"}, "ground_state": {"method": "r²SCAN+rVV10", "program": "dft", "energy_above_hull_meV_per_atom": 300}, "notes_on_the_results": {"notes": ["By their coarse meshes of k-points, the list's energies can be several meV off.", "Some of its opposed spins lie within one molecule or ion, so they may only be paired there, with no long-range order.", "Its volume ends 8% smaller than in the measured structure from which it began. The calculation leaves out thermal and zero-point expansion.", "Spins are opposed in all of the Cu–Cu pairs at 3.61 Å. The spins form alternating (−1 1 1) layers, 3.5 Å apart.", "This is the lowest state found from nine collinear starts. The list's distances and energies, per Cu, are from rougher runs with fewer k-points, on the structure relaxed from parallel spins. With the full k-points, and relaxed only where that promised a gain, this state lies 1.4 meV per Cu below parallel spins. Relaxing this order promised next to no gain, so its structure is the one to which the parallel start relaxed. The list leaves out further states, from 0.0 up."]}}